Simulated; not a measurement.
{"material": "amorphous Hf₂P₂O₉ on GaN", "family": "amorphous insulators on GaN and silicon carbide", "design": {"channel": "GaN", "host": "P", "guest": "Hf", "share": 0.5, "nitrogen": 0}, "what": "one cell of amorphous Hf₂P₂O₉", "formula": "Hf16O72P16", "method": "Quenched from the melt with the learned potential PET-MAD, which also gave the vibrations, and relaxed with its cell in r²SCAN (our DFT code). The gap with vibrations is from one snapshot, so its difference from the gap at rest is noisy. A gap is at Γ. It passes over one filled level for every 20 anions, and up to as many empty ones that are spread over fewer than ten atoms. The optical permittivity is from r²SCAN in VASP.", "check_against_measurements": {"summary": "Barriers for holes were compared with 18 photoemission values from three groups, mostly of simple oxides on GaN. A change of insulator within one group's values was 0.63 eV off, against 1.03 eV for predicting no change, but among the metal oxides alone it was hardly better than predicting no change. Barriers for electrons failed the same check (1.6 eV off, no better than no change), and oxynitrides, the interface's own dipole and the other properties are unchecked.", "properties": {"barrier for holes": {"bar": "missed, with an error in a change of 0.63 eV, where 0.5 was allowed and predicting no change gives 1.03", "least_change_taken_as_resolved": "0.65 eV"}}, "failed": {"barrier for electrons": "an error in a change of 1.63 eV, against a bar of 0.50 and 1.60 for predicting no change"}}, "known_limit": "Against 12 measured cases on GaN and SiC, ten of this method's conduction edges were within about 0.8 eV, as often high as low. MgO's was about 3 eV too low, and that of an oxide of Al and Ti 1.5 eV too high. So a change in the barrier for electrons between insulators was no better than predicting none.", "caveats": ["By our own rule, a cell is partly crystallised if its cations' strongest Bragg peak is over half a perfect crystal's. Glassy ones have 0.15 to 0.4 of it, and some lie between.", "The hybrid's gaps of these glasses can miss those of real films by about 2 eV either way. Silica's is 9.9 eV against a measured 8.9 (Afanas'ev and Stesmans, 2000), and MgO's barriers on GaN are 2.3 eV for holes and 0.1 for electrons, against a measured 1.2 and 2.8 (Supardan and colleagues, 2019)."], "quench_ps": 13.8, "partly_crystallised": false, "density_g_cm3": 4.19, "optical_permittivity_zz": 2.48, "gap_ev": {"r2scan": 5.365, "hse06": 6.46, "dielectric_dependent_pbe0": 8.755, "dielectric_dependent_pbe0_with_vibrations": 8.334}, "cations": {"Hf": {"anions_around": 5.5, "median_bond_angstrom": 2.051}, "P": {"anions_around": 4.0, "median_bond_angstrom": 1.532}}, "largest_force_left_ev_angstrom": 0.026, "structure_from_learned_potential": {"lattice_angstrom": [[12.147, 0.0, 0.0], [0.0, 12.147, 0.0], [0.0, 0.0, 12.147]], "sites_fractional": [["Hf", 0.9148, 0.7105, 0.9972], ["Hf", 0.3813, 0.0372, 0.4633], ["O", 0.7644, 0.2047, 0.7194], ["O", 0.1151, 0.9082, 0.9545], ["O", 0.0702, 0.6579, 0.9183], ["O", 0.8602, 0.2453, 0.2089], ["O", 0.0755, 0.9937, 0.143], ["P", 0.1103, 0.0443, 0.4327], ["O", 0.274, 0.2551, 0.6673], ["O", 0.6107, 0.0043, 0.1343], ["Hf", 0.9702, 0.1101, 0.204], ["O", 0.6937, 0.231, 0.0826], ["O", 0.2607, 0.7159, 0.3006], ["P", 0.6633, 0.9743, 0.7744], ["Hf", 0.7459, 0.9824, 0.0324], ["Hf", 0.2164, 0.797, 0.4321], ["O", 0.5763, 0.3775, 0.4007], ["O", 0.3993, 0.3115, 0.2635], ["O", 0.3669, 0.6354, 0.6134], ["O", 0.0224, 0.4253, 0.1461], ["O", 0.0132, 0.0889, 0.9414], ["Hf", 0.5156, 0.2344, 0.3393], ["P", 0.8307, 0.5176, 0.7973], ["O", 0.6385, 0.9443, 0.8904], ["P", 0.9148, 0.555, 0.4161], ["O", 0.945, 0.4635, 0.7812], ["O", 0.9037, 0.2667, 0.8745], ["P", 0.6408, 0.2066, 0.7394], ["O", 0.579, 0.627, 0.7083], ["O", 0.52, 0.8613, 0.2563], ["O", 0.3365, 0.8971, 0.3785], ["O", 0.6111, 0.253, 0.8516], ["O", 0.4213, 0.4311, 0.7408], ["O", 0.8004, 0.5673, 0.684], ["P", 0.3701, 0.7583, 0.6376], ["O", 0.8657, 0.622, 0.1196], ["P", 0.7344, 0.2665, 0.1973], ["P", 0.1743, 0.5925, 0.8954], ["O", 0.6706, 0.2026, 0.2848], ["O", 0.8269, 0.4075, 0.0225], ["O", 0.4953, 0.0655, 0.3032], ["O", 0.5989, 0.8889, 0.6989], ["P", 0.1073, 0.8874, 0.0866], ["P", 0.1035, 0.3342, 0.1127], ["O", 0.0523, 0.211, 0.7414], ["O", 0.1979, 0.0546, 0.8364], ["O", 0.5873, 0.5596, 0.4853], ["P", 0.3728, 0.6082, 0.0373], ["O", 0.0246, 0.7959, 0.0982], ["O", 0.0943, 0.3032, 0.9916], ["O", 0.0828, 0.2293, 0.1781], ["O", 0.0135, 0.6199, 0.3493], ["O", 0.5734, 0.26, 0.649], ["Hf", 0.8981, 0.1126, 0.8035], ["O", 0.847, 0.0251, 0.1495], ["Hf", 0.4279, 0.5897, 0.7683], ["P", 0.5071, 0.4775, 0.4335], ["O", 0.2173, 0.3786, 0.1405], ["O", 0.6708, 0.7984, 0.536], ["O", 0.4704, 0.8009, 0.5604], ["P", 0.5122, 0.9783, 0.2072], ["O", 0.5494, 0.9782, 0.5139], ["O", 0.1506, 0.4707, 0.877], ["Hf", 0.3209, 0.4478, 0.249], ["O", 0.0132, 0.4951, 0.4876], ["O", 0.3919, 0.5149, 0.1187], ["O", 0.598, 0.0819, 0.7383], ["O", 0.7887, 0.1064, 0.9285], ["O", 0.2246, 0.0864, 0.3996], ["Hf", 0.0429, 0.3436, 0.8397], ["P", 0.0879, 0.0099, 0.8793], ["P", 0.5765, 0.8727, 0.5715], ["O", 0.1839, 0.4847, 0.3564], ["O", 0.3146, 0.038, 0.6064], ["O", 0.4182, 0.4346, 0.5138], ["O", 0.8383, 0.6258, 0.4794], ["O", 0.0163, 0.0883, 0.3608], ["O", 0.437, 0.1959, 0.4772], ["O", 0.2537, 0.6295, 0.8082], ["O", 0.4434, 0.5292, 0.3387], ["O", 0.8648, 0.474, 0.3394], ["O", 0.1048, 0.9164, 0.4215], ["Hf", 0.1899, 0.1195, 0.6794], ["Hf", 0.3554, 0.8211, 0.2139], ["Hf", 0.7554, 0.2937, 0.9363], ["O", 0.2448, 0.6044, 0.0107], ["O", 0.821, 0.8423, 0.9949], ["O", 0.4016, 0.7157, 0.0932], ["O", 0.7826, 0.9851, 0.741], ["O", 0.2703, 0.8163, 0.5896], ["O", 0.221, 0.8541, 0.1206], ["O", 0.1612, 0.6434, 0.4935], ["Hf", 0.4169, 0.3182, 0.629], ["Hf", 0.8634, 0.4678, 0.1626], ["O", 0.0876, 0.0771, 0.5524], ["O", 0.7175, 0.3906, 0.2107], ["Hf", 0.6843, 0.6358, 0.592], ["O", 0.4011, 0.9752, 0.1469], ["P", 0.1091, 0.559, 0.4208], ["O", 0.8415, 0.6136, 0.8789], ["O", 0.402, 0.7761, 0.7549], ["O", 0.744, 0.4324, 0.8281], ["O", 0.4418, 0.5914, 0.9356], ["O", 0.0164, 0.9807, 0.778]]}, "structure_after_r2scan": {"lattice_angstrom": [[11.548, 0.367, 0.077], [0.367, 12.27, -0.413], [0.077, -0.413, 12.621]], "sites_fractional": [["Hf", 0.9016, 0.7106, 0.0065], ["Hf", 0.3937, 0.0323, 0.4599], ["O", 0.7626, 0.1995, 0.7244], ["O", 0.1423, 0.9134, 0.9398], ["O", 0.0607, 0.6321, 0.9441], ["O", 0.8654, 0.2598, 0.1934], ["O", 0.0954, 0.0017, 0.1267], ["P", 0.1103, 0.0542, 0.4251], ["O", 0.2688, 0.2539, 0.6671], ["O", 0.5987, 0.011, 0.1307], ["Hf", 0.9794, 0.1183, 0.1957], ["O", 0.6835, 0.2456, 0.0814], ["O", 0.249, 0.7287, 0.2881], ["P", 0.6523, 0.9826, 0.7813], ["Hf", 0.7389, 0.9958, 0.0295], ["Hf", 0.2199, 0.8041, 0.4283], ["O", 0.5805, 0.3649, 0.4152], ["O", 0.4126, 0.2999, 0.2601], ["O", 0.3545, 0.6381, 0.6225], ["O", 0.0219, 0.429, 0.1513], ["O", 0.0258, 0.092, 0.9333], ["Hf", 0.5235, 0.2255, 0.345], ["P", 0.8233, 0.5182, 0.8087], ["O", 0.6233, 0.9639, 0.8934], ["P", 0.9193, 0.5529, 0.4164], ["O", 0.9459, 0.4594, 0.8006], ["O", 0.8982, 0.2687, 0.8831], ["P", 0.6323, 0.2105, 0.744], ["O", 0.5745, 0.6342, 0.7172], ["O", 0.5317, 0.8552, 0.2357], ["O", 0.3518, 0.8858, 0.382], ["O", 0.5985, 0.2669, 0.8512], ["O", 0.4141, 0.4413, 0.7269], ["O", 0.8012, 0.5559, 0.6958], ["P", 0.3506, 0.7614, 0.6457], ["O", 0.8594, 0.6315, 0.1275], ["P", 0.7313, 0.2788, 0.1912], ["P", 0.1761, 0.5745, 0.9114], ["O", 0.6793, 0.207, 0.2722], ["O", 0.8107, 0.4209, 0.0305], ["O", 0.5076, 0.0547, 0.3121], ["O", 0.5849, 0.8965, 0.7098], ["P", 0.1191, 0.8928, 0.0636], ["P", 0.1087, 0.3345, 0.1126], ["O", 0.0458, 0.2034, 0.7449], ["O", 0.2128, 0.0492, 0.8169], ["O", 0.5788, 0.5502, 0.4998], ["P", 0.3904, 0.5896, 0.0371], ["O", 0.02, 0.8195, 0.0675], ["O", 0.0923, 0.3032, 0.9955], ["O", 0.0951, 0.2329, 0.1735], ["O", 0.0089, 0.6246, 0.3517], ["O", 0.5674, 0.2598, 0.6533], ["Hf", 0.8956, 0.1105, 0.8083], ["O", 0.8522, 0.0403, 0.1368], ["Hf", 0.419, 0.5956, 0.7711], ["P", 0.5022, 0.4692, 0.4407], ["O", 0.2294, 0.3749, 0.1316], ["O", 0.6747, 0.7834, 0.5598], ["O", 0.4619, 0.7987, 0.5776], ["P", 0.5098, 0.9744, 0.2082], ["O", 0.5554, 0.9607, 0.5216], ["O", 0.1664, 0.4537, 0.8797], ["Hf", 0.3425, 0.44, 0.2322], ["O", 0.0343, 0.4941, 0.4688], ["O", 0.4222, 0.4942, 0.106], ["O", 0.5858, 0.0906, 0.7443], ["O", 0.7839, 0.1121, 0.929], ["O", 0.2324, 0.0842, 0.3945], ["Hf", 0.0453, 0.3353, 0.8484], ["P", 0.1036, 0.0085, 0.867], ["P", 0.5722, 0.8642, 0.5878], ["O", 0.1979, 0.4916, 0.3294], ["O", 0.3192, 0.0302, 0.5951], ["O", 0.4002, 0.4335, 0.5077], ["O", 0.8416, 0.6157, 0.4953], ["O", 0.0178, 0.0987, 0.3496], ["O", 0.4397, 0.1927, 0.4789], ["O", 0.2451, 0.6265, 0.8288], ["O", 0.4501, 0.5174, 0.342], ["O", 0.8642, 0.4783, 0.3378], ["O", 0.1031, 0.9273, 0.4161], ["Hf", 0.1901, 0.1187, 0.6708], ["Hf", 0.3556, 0.8157, 0.2082], ["Hf", 0.743, 0.307, 0.9416], ["O", 0.2543, 0.5848, 0.0192], ["O", 0.8008, 0.8457, 0.0001], ["O", 0.4153, 0.6934, 0.1027], ["O", 0.7785, 0.982, 0.749], ["O", 0.2509, 0.8187, 0.5897], ["O", 0.231, 0.8379, 0.0981], ["O", 0.1775, 0.647, 0.4742], ["Hf", 0.4072, 0.3221, 0.6196], ["Hf", 0.8537, 0.4794, 0.1665], ["O", 0.0838, 0.0958, 0.5407], ["O", 0.7049, 0.4011, 0.2169], ["Hf", 0.6834, 0.6241, 0.603], ["O", 0.385, 0.9777, 0.1682], ["P", 0.1217, 0.5644, 0.404], ["O", 0.8262, 0.6193, 0.8867], ["O", 0.3721, 0.7848, 0.7608], ["O", 0.7333, 0.4391, 0.8374], ["O", 0.4538, 0.5804, 0.9318], ["O", 0.0229, 0.9743, 0.7753]]}, "run_times": ["r²SCAN and HSE06 on the channel's crystal in our DFT code (4 atoms): 11 s on 16 vCPUs (Intel Xeon).", "melt, quench and vibrations of the glass with PET-MAD, 6 runs (104 atoms): 1,494 to 1,848 s each on 4 vCPUs (AMD EPYC).", "r²SCAN relaxation of the glass in our DFT code, 6 runs (104 atoms): 165 to 645 s each on 16 vCPUs (AMD EPYC, Intel Xeon).", "levels of the glass in our DFT code, once with HSE06 and twice with dielectric-dependent PBE0, 6 runs (104 atoms): 415 to 674 s each on 16 vCPUs (AMD EPYC, Intel Xeon).", "melt and quench of the insulator on the channel with PET-MAD, 10 runs (281 atoms): 1,276 to 2,698 s each on 16 vCPUs (AMD EPYC).", "r²SCAN relaxation of the stack in our DFT code, 10 runs (371 atoms): 486 to 1,045 s each on 16 vCPUs (AMD EPYC, Intel Xeon)."]}